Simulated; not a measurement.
{"formula": "Tl2MgBrCl3", "space_group": "Immm", "property": "refractive index and optical absorption", "method": {"name": "r²SCAN+rVV10 by independent particles, moved to HSE06's gap, without excitons, local fields, phonons or spin–orbit coupling", "program": "dft", "known_error": "In our tests on 54 crystals with direct gaps over 1.2 eV, it missed the refractive index measured below the gap by 3% on average, while Abbe numbers were about a quarter too high, and absorption near the edge was often only half the measured."}, "notes": ["If p, d or f levels of Tl form a band edge, spin–orbit coupling mixes them, which can shrink the spread between polarisations.", "The onsets share the error of HSE06's gap. In our tests on ten halides of Tl or Pb, HSE06 without spin–orbit coupling missed the measured gap by 0.3 eV on average, either way.", "In our tests on five halides of Tl or Pb, HSE06's gap with the coupling was 0.4 to 1.0 eV narrower than the measured one.", "Coordinates of k are in the reciprocal axes of the conventional cell.", "The remaining notes are on the crystal's structure and ground state.", "Without spin–orbit coupling, the gap in r²SCAN+rVV10 of a halide of Tl or Pb is typically about 10% too narrow.", "With spin–orbit coupling a gap in r²SCAN+rVV10 is usually too narrow, so it needn't be nearer the real one than the gap without."], "caution": "Some of these results are doubtful; see the notes after them.", "structure": {"cell": {"a": 4.898, "b": 5.207, "c": 15.758}, "sites": [["Tl", "4i", 0, 0, 0.3545], ["Mg", "2a", 0, 0, 0], ["Br", "2d", 0.5, 0, 0.5], ["Cl", "2b", 0, 0.5, 0.5], ["Cl", "4i", 0, 0, 0.1581]], "relaxed_in": "r²SCAN+rVV10", "starting_structure": "a calculated one from the Alexandria database"}, "values": {"refractive_index_at_long_wavelengths": 1.95, "electronic_permittivity": 3.78, "refractive_index_at_589_nm": 2.0, "refractive_index_at_589_nm_by_polarisation": {"along a": 2.0, "along b": 1.97, "along c": 2.03}, "birefringence_at_long_wavelengths": 0.057, "birefringence_at_589_nm": 0.064, "abbe_number": 24, "onset_of_direct_absorption_at_1_per_μm_eV": 4.67, "onset_above_band_gap_eV": 0.33, "onset_of_direct_absorption_at_10_per_μm_eV": 5.16, "direct_absorption_at_589_nm_per_μm": 0, "efficiency_of_an_ideal_solar_cell_0.5_μm_thick_by_direct_absorption_percent": 0.0}, "ground_state": {"method": "r²SCAN+rVV10", "program": "dft", "energy_above_hull_meV_per_atom": 73, "magnetic_order": "none"}, "notes_on_the_results": {"notes": ["Every transition is moved up by 0.57 eV, which makes the least direct gap 4.67 eV, as in HSE06. The band gap in HSE06 is 4.34 eV, and without phonons nothing is absorbed between the two.", "The transition across r²SCAN+rVV10's least direct gap, at a point near k = (0.5, 0, 0), is allowed: its Kane energy 2|p|²/m is 2.24 eV, as a mean over polarisations (6.7 along a, 0.00 along b and 0.00 along c).", "Some polarisation reaches 1 per μm at 4.67 eV, and at 5.10 eV all of them do, a spread of 0.43 eV. By axis, it is first reached at 4.67 eV along a, 5.10 eV along b and 5.02 eV along c.", "Up to 12 eV, the mean ε₂, smoothed by 0.1 eV, has peaks of 7.0 at 6.4 eV and 4.5 at 10.2 eV.", "Spin–orbit coupling, which is left out, narrows the least direct gap by 0.28 eV, and may move the onsets by as much."]}, "run_times": {"this_property": ["HSE06 single point with band energies (7 atoms, 32 k-points, bands at 4 k-points): 12 s on 16 vCPUs (Intel Xeon).", "r²SCAN+rVV10 single point with independent-particle optics (7 atoms, 120 k-points, 60-point k-mesh for the optics, 69 bands, k·p interpolation between the k-points): 41 s on 4 vCPUs (Intel Xeon).", "r²SCAN+rVV10 single point with independent-particle optics (7 atoms, 120 k-points, 1 k-point for the optics, 18 empty bands): 24 s on 4 vCPUs (Intel Xeon).", "Together these used 7.5 vCPU-minutes."]}}